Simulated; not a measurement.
{"material": "amorphous Zn₅₁Sn₄₉ oxide", "family": "amorphous oxide semiconductors", "design": {"base": "Sn", "second": "Zn", "second_percent": 51, "third": null, "third_percent": 0, "fourth": null, "fourth_percent": 0}, "nominal_atomic_percent": {"O": 59.84, "Sn": 19.68, "Zn": 20.48}, "method": "One cell of this glass, which learned potentials quenched from the melt and DFT then relaxed. One cell's values scatter about the glass's. Springs kept the hot anions from pairing. So fast a quench leaves more disorder than a real glass has, and the composition may really crystallise or unmix. VASP then calculated the cells in r²SCAN+rVV10 at one k-point, without spin. A cell counts as relaxed if no force is over 0.15 eV/Å. A learned potential proposes how the ions follow a strain or a field, and directions in which it slides are pinned. That can leave one cell's modulus a fifth too high. The moduli are Voigt's averages, an upper bound. Neighbours are counted within 1.32 times the cation's usual distance to its three nearest anions, and their means are over the cations. The mean bond length averages each kind of bond's median. The formation energy is from the elements' crystals and molecules, whose runs had their own cutoff and k-meshes, with no correction. The electrons' responses are plain r²SCAN's. ε∞ is from our DFT code, by perturbation theory on a 3×3×3 mesh, with the cells as VASP had relaxed them. The ions' part of κ is VASP's, with Born charges from a finite field at one k-point. The spectrum is VASP's, of independent electrons on a 3×3×3 mesh, with the empty bands raised by HSE06's shift. Tauc's line is fitted where α is 30,000 to 200,000 per cm, and no gap is given where it ends well below the cells' lowest transitions. The index is at 633 nm, from our DFT code's ε∞, with that spectrum's dispersion.", "check_against_measurements": {"summary": "Against measurements on dense films and bulk glasses of oxides and oxynitrides, this method's mean error, and its root-mean-square error in a change, were: density 1% low and 5% (45 cases); Young's modulus 18% low and 21% (29 cases); index 1% high and 3% (34 cases); dielectric constant κ 3% low and 37% (76 cases); Tauc gap 13% low and 23% (31 cases, and 1 with no value). Over amorphous materials of all sorts, they were 1% high and 2% for 50 bond lengths, and 1% high and 13% for 53 coordination numbers. No formation energy or thermal conductivity was compared. Those cases had ε∞ from VASP's finite field at one k-point, so the index and κ with our DFT code's ε∞ haven't been compared with measurements.", "properties": {"density": {"bar": "met", "least_change_taken_as_resolved": "12%"}, "Young's modulus": {"bar": "missed, with an error in a change of 21% (23% among films), against a bar of 11% and 64% for predicting no change", "least_change_taken_as_resolved": "26%"}, "refractive index": {"bar": "missed, with an error in a change of 4.1% among films, against a bar of 3.5% and 19% for predicting no change", "least_change_taken_as_resolved": "7%"}, "dielectric constant κ": {"bar": "missed, with an error in a change of 37% (45% among films), against a bar of 15% and 90% for predicting no change", "least_change_taken_as_resolved": "57%"}, "mean bond length": {"bar": "missed, with an error in a change of 2.7% among films, against a bar of 2% and 22% for predicting no change", "least_change_taken_as_resolved": "4%"}, "mean coordination number": {"bar": "missed, with an error in a change of 13% (15% among films), against a bar of 10% and 69% for predicting no change", "least_change_taken_as_resolved": "17%"}}}, "atoms_in_the_cell": {"O": 61, "Sn": 20, "Zn": 21}, "density_g_per_cm3": 6.297, "youngs_modulus_gpa": 120.311, "mean_coordination": 5.122, "mean_bond_length_angstrom": 2.043, "formation_energy_ev_per_atom": -1.705, "static_dielectric_constant": 15.465, "refractive_index": 2.121, "bulk_modulus_gpa": 113.599, "shear_modulus_gpa": 45.452, "electronic_dielectric_constant": 4.28, "hse06_gap_between_levels_at_gamma_ev": 2.447, "failures": [], "structure_from_the_learned_potential": {"cubic_cell_side_angstrom": 10.782, "positions_angstrom": {"O": [[7.309, 2.135, 7.59], [7.12, 4.821, 6.945], [1.238, 9.035, 2.548], [4.385, 2.111, 8.237], [5.538, 0.106, 10.154], [5.074, 3.926, 3.411], [10.339, 2.63, 0.453], [4.269, 4.574, 6.389], [9.738, 7.368, 2.433], [10.195, 2.239, 6.344], [3.223, 9.865, 4.852], [4.065, 6.902, 3.796], [9.432, 5.538, 6.139], [5.189, 10.311, 7.111], [2.72, 0.869, 2.347], [8.47, 7.63, 7.635], [2.555, 6.196, 9.114], [2.346, 2.077, 5.445], [6.995, 4.839, 1.83], [7.603, 0.719, 4.774], [2.732, 0.605, 10.289], [4.569, 5.493, 0.999], [5.346, 2.162, 5.602], [1.746, 3.097, 8.679], [2.482, 3.512, 3.162], [6.362, 7.592, 1.649], [5.996, 7.577, 6.397], [7.158, 6.295, 4.081], [3.366, 7.835, 6.758], [10.725, 10.164, 5.346], [8.097, 3.454, 4.633], [5.113, 2.748, 0.439], [6.785, 10.167, 1.435], [8.587, 10.633, 7.5], [2.447, 3.287, 0.439], [3.852, 9.189, 1.555], [0.459, 0.321, 0.714], [6.252, 8.004, 9.624], [0.144, 0.98, 8.726], [1.069, 7.528, 4.625], [1.429, 8.488, 10.641], [10.411, 1.709, 3.295], [9.578, 3.467, 8.684], [7.49, 3.034, 10.427], [9.248, 8.226, 10.712], [8.502, 0.646, 10.515], [8.992, 8.196, 5.162], [1.663, 6.3, 1.57], [5.285, 1.371, 2.729], [1.531, 5.145, 6.831], [5.662, 9.452, 4.033], [7.832, 5.599, 10.126], [7.84, 1.874, 2.176], [2.468, 0.234, 7.351], [10.702, 5.642, 10.151], [0.682, 8.457, 7.487], [3.832, 9.03, 9.32], [9.153, 10.009, 2.66], [9.761, 4.689, 1.757], [0.309, 4.542, 4.026], [5.098, 4.549, 9.06]], "Sn": [[6.569, 2.428, 3.94], [2.11, 10.041, 0.999], [9.663, 9.063, 6.925], [0.051, 7.254, 0.628], [6.663, 1.318, 0.559], [1.208, 1.858, 7.127], [5.459, 8.982, 0.352], [5.594, 5.966, 2.769], [9.568, 0.968, 1.553], [7.687, 6.564, 6.031], [0.417, 5.852, 5.436], [9.236, 4.234, 10.562], [8.932, 1.505, 8.697], [4.58, 8.322, 5.211], [1.156, 1.891, 10.297], [4.056, 0.192, 8.749], [5.679, 3.474, 7.327], [3.83, 2.68, 1.963], [6.185, 4.623, 10.753], [10.409, 8.808, 3.781]], "Zn": [[8.062, 7.37, 9.458], [9.542, 3.53, 3.429], [4.242, 10.473, 3.136], [8.775, 3.713, 6.665], [0.944, 5.014, 8.654], [8.127, 8.529, 1.454], [6.824, 0.456, 6.589], [5.273, 8.359, 8.033], [3.355, 5.935, 7.305], [2.111, 8.144, 8.829], [1.042, 4.562, 2.218], [1.875, 9.323, 6.196], [7.273, 10.146, 3.412], [2.387, 7.495, 3.012], [3.576, 3.705, 4.874], [3.636, 3.344, 9.572], [9.52, 1.021, 5.001], [1.509, 1.786, 3.687], [8.479, 5.847, 2.686], [3.9, 0.741, 5.861], [2.98, 5.961, 0.128]]}}, "structure_relaxed_by_dft": {"cubic_cell_side_angstrom": 10.759, "positions_angstrom": {"O": [[7.28, 2.121, 7.587], [7.111, 4.806, 6.93], [1.231, 9.018, 2.539], [4.371, 2.107, 8.22], [5.529, 0.105, 10.122], [5.063, 3.924, 3.403], [10.304, 2.619, 0.439], [4.279, 4.578, 6.36], [9.716, 7.355, 2.433], [10.181, 2.247, 6.321], [3.217, 9.849, 4.824], [4.058, 6.888, 3.798], [9.423, 5.542, 6.133], [5.173, 10.27, 7.084], [2.708, 0.864, 2.33], [8.435, 7.634, 7.616], [2.55, 6.181, 9.088], [2.341, 2.073, 5.437], [6.986, 4.819, 1.83], [7.586, 0.726, 4.767], [2.731, 0.601, 10.263], [4.553, 5.484, 1.003], [5.332, 2.157, 5.587], [1.747, 3.082, 8.661], [2.471, 3.502, 3.165], [6.34, 7.574, 1.654], [5.969, 7.536, 6.393], [7.146, 6.284, 4.079], [3.34, 7.817, 6.748], [10.715, 10.156, 5.34], [8.086, 3.463, 4.618], [5.1, 2.744, 0.437], [6.758, 10.145, 1.435], [8.566, 10.619, 7.48], [2.424, 3.285, 0.45], [3.839, 9.159, 1.556], [0.452, 0.316, 0.708], [6.246, 7.971, 9.617], [0.135, 0.97, 8.704], [1.077, 7.533, 4.628], [1.421, 8.472, 10.612], [10.394, 1.706, 3.28], [9.57, 3.464, 8.663], [7.472, 3.025, 10.395], [9.241, 8.229, 10.693], [8.478, 0.635, 10.495], [8.96, 8.202, 5.143], [1.668, 6.292, 1.566], [5.263, 1.368, 2.728], [1.536, 5.089, 6.807], [5.667, 9.417, 4.035], [7.811, 5.591, 10.1], [7.813, 1.876, 2.17], [2.456, 0.216, 7.337], [10.674, 5.642, 10.12], [0.66, 8.417, 7.467], [3.83, 9.001, 9.317], [9.132, 9.992, 2.654], [9.752, 4.68, 1.745], [0.311, 4.579, 4.002], [5.087, 4.546, 9.036]], "Sn": [[6.557, 2.432, 3.93], [2.104, 10.018, 0.992], [9.636, 9.055, 6.907], [0.053, 7.237, 0.636], [6.643, 1.313, 0.553], [1.207, 1.844, 7.112], [5.439, 8.959, 0.348], [5.582, 5.951, 2.771], [9.543, 0.966, 1.548], [7.67, 6.549, 6.023], [0.432, 5.855, 5.436], [9.216, 4.232, 10.538], [8.905, 1.507, 8.685], [4.569, 8.311, 5.212], [1.152, 1.883, 10.273], [4.047, 0.183, 8.721], [5.668, 3.463, 7.309], [3.816, 2.676, 1.961], [6.167, 4.617, 10.732], [10.387, 8.797, 3.772]], "Zn": [[8.063, 7.362, 9.443], [9.547, 3.529, 3.431], [4.244, 10.439, 3.123], [8.772, 3.714, 6.648], [0.94, 4.992, 8.635], [8.105, 8.505, 1.454], [6.803, 0.443, 6.573], [5.258, 8.305, 8.029], [3.345, 5.91, 7.292], [2.1, 8.128, 8.798], [1.051, 4.543, 2.19], [1.862, 9.285, 6.165], [7.267, 10.12, 3.414], [2.393, 7.481, 3.004], [3.551, 3.709, 4.866], [3.625, 3.344, 9.557], [9.497, 1.025, 4.989], [1.513, 1.758, 3.684], [8.471, 5.827, 2.7], [3.889, 0.74, 5.836], [2.975, 5.969, 0.124]]}}, "run_times": ["r²SCAN response to a field in our DFT code, 4 runs (100 to 102 atoms): 32 to 38 s each on one H100."]}